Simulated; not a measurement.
{"material": "amorphous Hf₀.₇Si₀.₃O₂ on Ge", "family": "amorphous insulators on silicon, germanium and other cubic channels", "design": {"channel": "Ge", "host": "Hf", "guest": "Si", "share": 0.3, "nitrogen": 0}, "what": "one cell of amorphous Hf₀.₇Si₀.₃O₂", "formula": "Hf24O68Si10", "method": "Quenched from the melt with the learned potential PET-MAD, which also gave the vibrations, and relaxed with its cell in r²SCAN (our DFT code). The gap with vibrations is from one snapshot, so its difference from the gap at rest is noisy. A gap is at Γ. It passes over one filled level for every 20 anions, and up to as many empty ones that are spread over fewer than ten atoms. The optical permittivity is from r²SCAN in VASP.", "check_against_measurements": {"summary": "This method failed its check, against internal photoemission from one group on 12 channels and photoemission from seven groups on silicon. Between channels, a change in the insulator's conduction edge over the channel's valence edge was 0.68 eV off (root mean square), where 0.5 was allowed and predicting no change gives 0.70. A change of insulator was 0.69 eV off for electrons, against 0.64, and 0.87 for holes, against 0.92. Without silica, both were about twice as far off as predicting no change. Against internal photoemission, the conduction edges of insulators other than silica lay 0.5 eV too low on silicon, on average, and 0.5 eV too high on germanium. Barriers for holes were 0.7 eV too high on average, and Al₂O₃'s and HfO₂'s on silicon 0.9 to 2.3 eV too high. Nine of the alloy channels weren't compared, SiGe among them. The channel's gap, which the barrier for electrons subtracts, is unchecked, as are the density, the permittivity and the bonds.", "properties": {}}, "caveats": ["By our own rule, a cell is partly crystallised if its cations' strongest Bragg peak is over half a perfect crystal's. Glassy ones have 0.15 to 0.4 of it, and some lie between.", "The hybrid's gaps of these glasses can miss those of real films by about 2 eV either way. Silica's is 9.9 eV against a measured 8.9 (Afanas'ev and Stesmans, 2000)."], "quench_ps": 13.8, "partly_crystallised": false, "density_g_cm3": 6.984, "optical_permittivity_zz": 3.535, "gap_ev": {"r2scan": 4.729, "hse06": 5.846, "dielectric_dependent_pbe0": 6.926, "dielectric_dependent_pbe0_with_vibrations": 6.783}, "cations": {"Hf": {"anions_around": 6.167, "median_bond_angstrom": 2.094}, "Si": {"anions_around": 4.1, "median_bond_angstrom": 1.635}}, "largest_force_left_ev_angstrom": 0.032, "structure_from_learned_potential": {"lattice_angstrom": [[11.068, 0.0, 0.0], [0.0, 11.068, 0.0], [0.0, 0.0, 11.068]], "sites_fractional": [["O", 0.3453, 0.2072, 0.6653], ["Hf", 0.6396, 0.1635, 0.3484], ["Hf", 0.3357, 0.7493, 0.9618], ["Hf", 0.5701, 0.3522, 0.0897], ["O", 0.3103, 0.9403, 0.2569], ["O", 0.0672, 0.0964, 0.7609], ["O", 0.1404, 0.2956, 0.5963], ["Hf", 0.3322, 0.0516, 0.1141], ["Hf", 0.6373, 0.5904, 0.9176], ["Si", 0.5929, 0.3873, 0.7591], ["O", 0.8146, 0.87, 0.7904], ["O", 0.6528, 0.5089, 0.0767], ["Hf", 0.3596, 0.0339, 0.4016], ["Si", 0.0171, 0.42, 0.929], ["O", 0.245, 0.9771, 0.5335], ["O", 0.632, 0.253, 0.7278], ["O", 0.6751, 0.1848, 0.0486], ["O", 0.2415, 0.9022, 0.0155], ["Hf", 0.3491, 0.8731, 0.6564], ["O", 0.0555, 0.5501, 0.9975], ["Si", 0.0929, 0.217, 0.1163], ["Hf", 0.3845, 0.7425, 0.3043], ["O", 0.8542, 0.4896, 0.579], ["O", 0.4254, 0.8307, 0.8329], ["O", 0.9119, 0.0479, 0.9147], ["O", 0.4542, 0.3667, 0.4307], ["O", 0.0339, 0.4331, 0.7843], ["O", 0.4114, 0.3961, 0.1527], ["O", 0.6086, 0.5655, 0.5358], ["Hf", 0.6173, 0.8756, 0.8133], ["O", 0.5089, 0.99, 0.0907], ["O", 0.483, 0.597, 0.3148], ["Si", 0.9381, 0.1904, 0.3266], ["O", 0.6894, 0.2419, 0.4986], ["O", 0.4698, 0.4194, 0.6865], ["O", 0.7205, 0.049, 0.6608], ["O", 0.6875, 0.9859, 0.9655], ["Hf", 0.8275, 0.0673, 0.0758], ["O", 0.0342, 0.8353, 0.8751], ["O", 0.2236, 0.7522, 0.66], ["O", 0.9338, 0.2756, 0.4435], ["O", 0.6277, 0.3307, 0.2663], ["Hf", 0.8938, 0.9128, 0.4293], ["O", 0.2773, 0.0129, 0.76], ["O", 0.0206, 0.5399, 0.317], ["O", 0.0151, 0.2684, 0.2275], ["Hf", 0.1006, 0.0014, 0.9227], ["O", 0.7352, 1.0, 0.4012], ["O", 0.4447, 0.1521, 0.2651], ["Hf", 0.3409, 0.313, 0.2911], ["O", 0.9296, 0.7558, 0.3526], ["O", 0.6572, 0.7052, 0.761], ["Si", 0.7209, 0.1921, 0.6313], ["O", 0.544, 0.3925, 0.8988], ["O", 0.2791, 0.1937, 0.4401], ["O", 0.088, 0.5487, 0.5373], ["O", 0.8092, 0.166, 0.25], ["O", 0.2273, 0.4281, 0.3905], ["O", 0.5207, 0.0599, 0.8494], ["Hf", 0.7489, 0.6271, 0.6185], ["O", 0.7853, 0.9211, 0.1634], ["O", 0.0724, 0.3035, 0.9985], ["O", 0.6262, 0.7642, 0.9771], ["O", 0.4176, 0.7548, 0.1235], ["O", 0.8515, 0.6757, 0.9319], ["Hf", 0.8924, 0.0326, 0.7289], ["Hf", 0.6051, 0.4919, 0.3758], ["Hf", 0.6062, 0.8856, 0.4762], ["Si", 0.9132, 0.5788, 0.0269], ["O", 0.459, 0.6057, 0.9211], ["O", 0.2975, 0.3305, 0.8784], ["Hf", 0.3221, 0.3588, 0.5618], ["Si", 0.8984, 0.622, 0.3012], ["O", 0.2369, 0.1175, 0.966], ["Hf", 0.357, 0.4834, 0.8295], ["O", 0.2285, 0.6631, 0.357], ["Hf", 0.6213, 0.8522, 0.1306], ["O", 0.7565, 0.7929, 0.5261], ["O", 0.9458, 0.6809, 0.7164], ["Hf", 0.3625, 0.1662, 0.846], ["O", 0.4563, 0.1861, 0.0152], ["O", 0.5728, 0.825, 0.3019], ["Hf", 0.968, 0.3612, 0.5976], ["O", 0.2355, 0.622, 0.8678], ["O", 0.9659, 0.9565, 0.5871], ["O", 0.035, 0.0824, 0.0884], ["O", 0.7719, 0.5648, 0.3461], ["O", 0.528, 0.0572, 0.4591], ["O", 0.874, 0.442, 0.9771], ["Si", 0.9131, 0.7673, 0.8298], ["O", 0.2288, 0.2028, 0.1753], ["O", 0.8822, 0.6337, 0.1544], ["O", 0.6969, 0.4884, 0.7639], ["Hf", 0.1863, 0.1196, 0.6237], ["Si", 0.1425, 0.5516, 0.3987], ["Hf", 0.1258, 0.6143, 0.7051], ["O", 0.2668, 0.4968, 0.6699], ["O", 0.8619, 0.2224, 0.6742], ["O", 0.985, 0.0546, 0.3559], ["O", 0.4126, 0.8434, 0.4649], ["O", 0.5373, 0.8872, 0.6481], ["Si", 0.5736, 0.0877, 0.9869]]}, "structure_after_r2scan": {"lattice_angstrom": [[10.973, -0.239, -0.06], [-0.239, 10.902, 0.036], [-0.06, 0.036, 11.24]], "sites_fractional": [["O", 0.3321, 0.1969, 0.6643], ["Hf", 0.6451, 0.166, 0.3481], ["Hf", 0.3352, 0.7452, 0.9608], ["Hf", 0.5775, 0.3558, 0.0924], ["O", 0.3164, 0.9366, 0.2571], ["O", 0.0673, 0.1067, 0.7789], ["O", 0.13, 0.2803, 0.5883], ["Hf", 0.3414, 0.0533, 0.1153], ["Hf", 0.6388, 0.5978, 0.9153], ["Si", 0.5963, 0.3867, 0.7619], ["O", 0.8222, 0.8641, 0.7854], ["O", 0.6624, 0.518, 0.0735], ["Hf", 0.3597, 0.0327, 0.4028], ["Si", 0.0201, 0.4203, 0.9328], ["O", 0.248, 0.9765, 0.5373], ["O", 0.6382, 0.2522, 0.7348], ["O", 0.6779, 0.1929, 0.0485], ["O", 0.249, 0.8981, 0.0196], ["Hf", 0.345, 0.873, 0.6582], ["O", 0.0561, 0.5553, 0.9991], ["Si", 0.0983, 0.2166, 0.1177], ["Hf", 0.3794, 0.7432, 0.3079], ["O", 0.8383, 0.4836, 0.576], ["O", 0.4231, 0.8282, 0.8314], ["O", 0.9188, 0.0325, 0.92], ["O", 0.455, 0.3693, 0.4346], ["O", 0.0349, 0.4339, 0.7899], ["O", 0.4191, 0.396, 0.1529], ["O", 0.6048, 0.5856, 0.5317], ["Hf", 0.6168, 0.8826, 0.8079], ["O", 0.5185, 0.9899, 0.0823], ["O", 0.4734, 0.5942, 0.3142], ["Si", 0.9403, 0.1944, 0.3207], ["O", 0.6861, 0.2384, 0.5046], ["O", 0.4733, 0.4131, 0.6864], ["O", 0.7169, 0.0442, 0.6697], ["O", 0.6946, 0.011, 0.9371], ["Hf", 0.8258, 0.0698, 0.0703], ["O", 0.0424, 0.8234, 0.8762], ["O", 0.2225, 0.7432, 0.6528], ["O", 0.924, 0.2833, 0.4319], ["O", 0.6332, 0.3367, 0.2701], ["Hf", 0.8985, 0.9179, 0.4396], ["O", 0.2582, 0.0001, 0.7663], ["O", 0.0124, 0.5419, 0.3213], ["O", 0.0247, 0.273, 0.2266], ["Hf", 0.1042, 0.9947, 0.9281], ["O", 0.7424, 0.0012, 0.4062], ["O", 0.4511, 0.1527, 0.2644], ["Hf", 0.3436, 0.3168, 0.2923], ["O", 0.9327, 0.7674, 0.3502], ["O", 0.6498, 0.7081, 0.7584], ["Si", 0.7187, 0.1896, 0.6353], ["O", 0.5467, 0.397, 0.8983], ["O", 0.2832, 0.1941, 0.4323], ["O", 0.0811, 0.5326, 0.5376], ["O", 0.8111, 0.1657, 0.2453], ["O", 0.2229, 0.4254, 0.3871], ["O", 0.5085, 0.061, 0.8463], ["Hf", 0.7497, 0.6298, 0.6234], ["O", 0.7683, 0.9248, 0.1516], ["O", 0.0793, 0.306, 0.0022], ["O", 0.6289, 0.7752, 0.9716], ["O", 0.4207, 0.7526, 0.125], ["O", 0.8486, 0.6681, 0.9296], ["Hf", 0.8928, 0.0384, 0.7407], ["Hf", 0.6001, 0.4987, 0.3797], ["Hf", 0.6066, 0.8829, 0.479], ["Si", 0.9117, 0.5751, 0.0289], ["O", 0.4575, 0.6053, 0.9279], ["O", 0.2976, 0.3287, 0.8756], ["Hf", 0.3179, 0.3476, 0.5611], ["Si", 0.8981, 0.631, 0.2979], ["O", 0.2383, 0.1166, 0.9731], ["Hf", 0.362, 0.4812, 0.8236], ["O", 0.2224, 0.6641, 0.3646], ["Hf", 0.6041, 0.8389, 0.1341], ["O", 0.7656, 0.802, 0.5337], ["O", 0.9443, 0.6739, 0.7158], ["Hf", 0.3534, 0.1614, 0.8422], ["O", 0.4591, 0.1881, 0.0115], ["O", 0.5715, 0.8227, 0.3083], ["Hf", 0.9637, 0.3651, 0.582], ["O", 0.2364, 0.6157, 0.8615], ["O", 0.9841, 0.9857, 0.5943], ["O", 0.0337, 0.0811, 0.0928], ["O", 0.7667, 0.5776, 0.3403], ["O", 0.5321, 0.0534, 0.455], ["O", 0.8761, 0.4328, 0.9819], ["Si", 0.9162, 0.7606, 0.8283], ["O", 0.2347, 0.2009, 0.1763], ["O", 0.8898, 0.6388, 0.1521], ["O", 0.701, 0.4942, 0.765], ["Hf", 0.1591, 0.1029, 0.6253], ["Si", 0.1373, 0.5452, 0.4005], ["Hf", 0.1257, 0.6019, 0.7071], ["O", 0.2663, 0.4886, 0.6665], ["O", 0.8636, 0.2223, 0.6719], ["O", 0.989, 0.0616, 0.3596], ["O", 0.4089, 0.8404, 0.4647], ["O", 0.5332, 0.8874, 0.6455], ["Si", 0.576, 0.0943, 0.9781]]}, "run_times": ["r²SCAN and HSE06 on the channel's crystal in our DFT code (8 atoms): 44 s on 16 vCPUs (Intel Xeon).", "melt, quench and vibrations of the glass with PET-MAD, 6 runs (102 atoms): 1,969 to 2,621 s each on 4 vCPUs (AMD EPYC).", "r²SCAN relaxation of the glass in our DFT code, 6 runs (102 atoms): 174 to 953 s each on 16 vCPUs (AMD EPYC, Intel Xeon).", "levels of the glass in our DFT code, once with HSE06 and twice with dielectric-dependent PBE0, 6 runs (102 atoms): 341 to 704 s each on 16 vCPUs (AMD EPYC, Intel Xeon).", "melt and quench of the insulator on the channel with PET-MAD, 10 runs (233 atoms): 659 to 1,211 s each on 16 vCPUs (AMD EPYC, Intel Xeon).", "r²SCAN relaxation of the stack in our DFT code, 10 runs (233 atoms): 395 to 790 s each on 16 vCPUs (Intel Xeon)."]}